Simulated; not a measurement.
{"film": "amorphous In–Zn oxide (In:Zn = 2:1)", "defect": "one H in an oxygen vacancy", "method": "Plane-wave PAW DFT in VASP 6.6.1, with the potentials In_d, Ga_d_GW, Zn, O and H, at 450 eV, in a periodic amorphous cell of about 72 metal atoms, made self-consistent at the one k-point (¼, ¼, ¼). Each run begins with a rough one in PBEsol, which in a charged cell gives a BRMIX warning, as it starts from neutral atoms. Every run is a single point at a structure that r²SCAN relaxed in our DFT code, in a cell that a learned potential had quenched. A defect's structure is a minimum from a search about one site. It needn't be the lowest there, nor its charge the stable one. The cell has one defect for about 100 O, and a uniform background cancels any charge. Its O are matched to the perfect film's by the least movement, which also names any vacant site, and a distance from the defect is from the nearest of that site and its H. r²SCAN and LAK are meta-GGAs, and HSE06 is a screened hybrid. A shift is a core electron's binding energy, as XPS sees it, less its element's mean in the perfect cell. An initial-state shift has no hole, and is that of the depth of r²SCAN's 1s level, for the metals too. A shift with the hole comes from the cost in total energy of taking an electron from one atom's O 1s, In 3d, Ga 2p or Zn 2p shell and out of the cell, while the valence electrons relax, without spin, and the atoms and the other core electrons are held. That cost less the 1s level's depth is set against its mean over eight O, or two atoms of that metal, drawn at random from the perfect cell, and the difference is added to the initial-state shift. A defect's cell is aligned with the perfect one on the levels of the half of the atoms that lie furthest from the defect. The atoms described are any hydroxyl's O, the nearest metal to any H on metal and, where electrons are trapped, the nearby metal or pair of metals whose spheres gain most s electrons in r²SCAN. Beside an H, those must also match the metals that hold the electrons in our DFT code. If that leaves no O or no metal, the most changed one is added, which is that within 4 Å whose 1s level the defect moves most, up or down. In, Ga and Zn count as bonded to O within 2.65, 2.35 and 2.5 Å, and to H within 2.45, 2.2 and 2.25, and H to O within 1.3.", "film's_making": "The film is modelled by 8 cubic, periodic and stoichiometric cells of 168 atoms, with no surface and no hydrogen of their own. A learned potential cooled each from a melt, at 30 K/ps from 1,900 to 700 K, at no pressure. Most compositions were cooled more slowly, but those like this one then tend to crystallise. r²SCAN relaxed the cells to zero pressure, though a cube keeps a shear stress of about 1 GPa, and aged them: it put a vacancy (neutral, and +2) or a proton at each O, or a hydride beside each metal atom, relaxed, undid that and relaxed again, and kept any form that was over 0.04 eV lower with no O–O or metal–metal bond. A wider search can still find lower ones. A sputtered or ALD film isn't made so, and its structure may differ.", "known_errors": "An initial-state shift can have the wrong sign beside a defect: in our first 450 or so defects, r²SCAN's hole added 0.4 to 1.0 eV at a hydroxyl, and took 0.3 to 1.0 eV from a metal with trapped electrons, 0.2 ± 0.1 from a hydride's metal and 0.1 ± 0.2 from an O beside a vacancy. Beside a charged defect that was alone, with no free carriers, the shifts would be roughly 0.2 eV higher for each positive charge and lower for each negative one, which can be 100% of them, and that isn't added. The few drawn atoms leave the zero of the shifts with a hole unsure by about 0.04 eV, or 8% of a shift of 0.5 eV. In five defects' cells, a cutoff of 600 eV or four k-points moved r²SCAN's shifts by at most 0.01 eV, or 2% of their mean size. Between gases, such shifts were within about 5% of those of PySCF with all electrons, though each metal had only two or three gases. No larger cell was tried, and no second code has repeated a film.", "lab_check": "Against hydroxyls' measured O 1s shifts in eight crystalline hydroxides and oxyhydroxides, r²SCAN's were 14% (0.16 eV) off on average, mostly too small, which passes our bar of 25%. LAK's and HSE06's were 12% off. In amorphous InGaZnO₄, ZnGa₂O₄ and ZnAl₂O₄, seven separations of O 1s from a metal's line, less the same in that metal's own oxide, were 92% (0.23 eV) off in r²SCAN, which misses that bar, though the sources themselves scatter by 0.1 to 0.3 eV. The shifts of metal–metal bonds in GaSe and InSe had the right sign and were 33% too small, but are too few for a test. No shift at a vacancy or a hydride was checked.", "series": "XPS shifts: single H atoms in oxygen vacancies in amorphous In–Zn oxide (In:Zn = 2:1)", "cell": {"name": "cell 2, site 166", "atoms_with_no_defect": "In48 Zn24 O96", "side_Å": 13.0, "film's_density_g/cm³": 6.48}, "charge": "−1", "hydrogen_is": "H on metal", "metals_about_the_vacant_site_in_the_perfect_film": "In3Zn", "atoms_within_4_Å_of_the_defect_or_described_below,_by_their_numbers_in_this_cell,_xyz_in_Å": "the vacant site: 0.21 -0.53 0.19; H 167: 0.00 0.00 0.00; Zn 65: -0.05 1.54 -0.25; In 11: 1.41 -0.74 -1.20; In 29: 0.05 -1.07 2.10; O 116: 1.93 -1.45 0.79; O 112: -0.72 -1.41 -1.97; O 91: -0.43 -2.94 1.18; O 161: -1.95 -0.36 1.93; O 105: -1.77 2.35 0.13; O 95: 1.29 2.65 0.59; O 101: 1.50 0.26 2.90; In 35: -1.21 -3.19 -0.76; O 123: 2.77 0.90 -1.37; O 149: 0.01 2.60 -1.97; In 12: 1.70 -3.57 0.66; O 140: 0.74 -3.72 -1.23; Zn 68: -2.84 -1.13 -2.13; In 38: 1.42 2.37 2.67; In 13: 3.28 -1.01 2.50; In 25: -2.20 2.64 -2.04", "about_this_form": ["A wider search in r²SCAN has since found a lower form at this site and charge.", "In r²SCAN this form's highest filled level lies over the conduction edge or within 0.3 eV of it, so in a larger cell the band may take its electrons.", "Its H is bonded as at charge +1, and metals nearby trap the two further electrons. Except in Ga-rich films with no In, such forms nearly always lie over their site's form at +1 in HSE06, even with the Fermi level at the conduction edge.", "The film doesn't go back once this defect is undone, so its changes include a lasting rearrangement."], "atoms": [{"line": "O 1s of atom 116", "is": "the most changed O within 4 Å", "neighbours_(and_how_many_O_each_metal_has)": "In at 2.13 Å (6 O), In at 2.18 Å (3 O), In at 2.22 Å (5 O), In at 2.32 Å (5 O)", "from_the_defect_Å": 2.04, "in_the_perfect_film": "In at 2.07 Å (6 O), In at 2.09 Å (5 O), In at 2.11 Å (6 O)", "moved_from_there_Å": 1.0, "initial-state_shift_in_r²SCAN_eV": -0.01, "of_which_the_change_from_the_perfect_film_eV": 0.46, "shift_with_the_hole_eV": {"r²SCAN": -0.26, "LAK": -0.29, "HSE06": -0.28}}, {"line": "Zn 2p of atom 65", "is": "the nearest metal to an H on metal", "neighbours": "O at 1.93, 1.94 and 2.02 Å; H at 1.56 Å; nearest metal Zn at 2.75 Å", "from_the_defect_Å": 1.56, "in_the_perfect_film": "O at 1.91, 1.97, 2.04 and 2.07 Å; nearest metal In at 2.85 Å", "moved_from_there_Å": 1.17, "initial-state_shift_in_r²SCAN_eV": 0.78, "of_which_the_change_from_the_perfect_film_eV": 0.61, "shift_with_the_hole_eV": {"r²SCAN": 0.31, "LAK": 0.29, "HSE06": 0.29}}, {"line": "In 3d of atom 11", "is": "a metal with a share of the trapped electrons", "neighbours": "O at 2.15, 2.18 and 2.36 Å; H at 1.99 Å; nearest metal Zn at 2.87 Å", "from_the_defect_Å": 1.85, "in_the_perfect_film": "O at 2.07, 2.07, 2.16, 2.18, 2.23 and 2.56 Å; nearest metal In at 3.10 Å", "moved_from_there_Å": 2.14, "s_electrons_gained_in_r²SCAN": 0.15, "initial-state_shift_in_r²SCAN_eV": 0.58, "of_which_the_change_from_the_perfect_film_eV": 1.03, "shift_with_the_hole_eV": {"r²SCAN": -0.43, "LAK": -0.48, "HSE06": -0.51}}], "other_atoms_within_4_Å": {"columns": "the atom (and its neighbours), its distance from the defect in Å, its initial-state shift in r²SCAN, and the change in that from the perfect film, in eV", "rows": ["In 29 (5 O and 1 H, was 5 O) 1.99 0.01 0.09", "O 112 (In3Zn, was In2Zn2) 2.52 -0.08 0.10", "O 91 (In3Zn) 2.68 0.12 -0.28", "O 161 (In2Zn) 2.77 0.15 0.08", "O 105 (In3Zn) 2.95 -0.05 0.20", "O 95 (In2Zn2, was In3Zn) 3.01 -0.08 0.01", "O 101 (In3) 3.10 -0.20 -0.01", "In 35 (5 O) 3.16 -0.08 0.04", "O 123 (In2Zn) 3.22 -0.21 0.14", "O 149 (In2Zn2) 3.26 0.16 0.09", "In 12 (6 O) 3.42 -0.01 -0.05", "O 140 (In3Zn) 3.54 -0.20 -0.20", "Zn 68 (4 O) 3.72 0.26 -0.01", "In 38 (5 O) 3.84 0.01 -0.02", "In 13 (5 O) 3.87 0.31 0.18", "In 25 (6 O) 4.00 -0.01 0.03"]}, "initial-state_shifts_in_r²SCAN_of_the_cell's_95_O": {"mean_change_from_the_perfect_film_of_the_10_within_4_Å_eV": 0.06, "greatest_eV": {"here": 0.71, "at_the_same_sites_in_the_perfect_film": 0.72}, "number_over_+0.8_eV": {"here": 0, "at_the_same_sites_in_the_perfect_film": 0}}, "rough_addition_to_the_shifts_beside_the_defect_if_it_were_alone,_with_no_background_or_free_carriers,_as_a_point_charge_in_the_film's_calculated_static_permittivity_eV": -0.18, "mean_seconds_for_one_hole_on_16_vCPUs,_with_the_last_two_starting_from_r²SCAN's_orbitals": {"the start in PBEsol": 257, "r²SCAN": 444, "LAK": 584, "HSE06": 2500}, "run_times": ["r²SCAN ground state, with core levels and field gradients, in VASP, 2 runs (168 atoms): 677 to 731 s each on 16 vCPUs (AMD EPYC).", "single points with a core hole in r²SCAN, then LAK, then HSE06, in VASP, 3 runs (168 atoms): 3,664 to 4,025 s each on 16 vCPUs (AMD EPYC).", "LAK ground state, with core levels and field gradients, in VASP (168 atoms): 818 s on 16 vCPUs (AMD EPYC).", "HSE06 ground state, with core levels and field gradients, in VASP (168 atoms): 2,482 s on 16 vCPUs (Intel Xeon)."]}